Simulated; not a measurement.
{"series": "Responses to fields and strains: ZrO2 with n Ce on cation sites, in a cell of 32 formula units, with the dopants filling adjacent cation planes in turn, normal to the polar phase's c axis, stress-free", "what_changes": "the number n", "about": "These values are gathered from the members' own records, and the series may have further members that aren't given here. A pair of members is compared in the methods that have both. The methods disagree on it if two put it in opposite orders, each by more than any stated margin, and it's otherwise too close to tell if one is within that margin. Signs are counted likewise. A percentage is null where the mean size is within the margin. Agreement between methods doesn't show that they're right.", "quantities": [{"quantity": "the polar phase's mean static permittivity", "methods_and_checks": ["DFT, for one domain at 0 K, from structures that the learned potential PET-MAD proposed. Each functional has its own relaxations. Against measurements, the static permittivity of stress-free cells in r²SCAN+rVV10 had errors of −31 to +145% (8 values) in HfO2 and its alloys and −11 to +27% (6 values) in ZrO2 and its alloys."], "members": [{"member": "n = 0 (Zr32O64)", "r²SCAN+rVV10": 25.0, "r²SCAN": 25.8, "PBEsol": 26.4, "LDA": 24.5, "HSE06": 24.8}, {"member": "n = 2 (Zr30Ce2O64)", "r²SCAN+rVV10": 26.6, "r²SCAN": 27.5, "PBEsol": 28.0, "LDA": 26.3, "HSE06": 26.3}, {"member": "n = 4 (Zr28Ce4O64)", "r²SCAN+rVV10": 28.7, "r²SCAN": 29.5, "PBEsol": 30.4, "LDA": 29.0, "HSE06": 28.2}], "agreement": {"margin": 0.3, "all methods": {"on_each_member's_sign": {"agree": 3, "disagree": 0}, "on_each_pair's_order": {"agree": 3, "disagree": 0}}, "r²SCAN against r²SCAN+rVV10": {"on_each_member's_sign": {"agree": 3, "disagree": 0}, "on_each_pair's_order": {"agree": 3, "disagree": 0}, "mean_difference": 0.833, "mean_absolute_difference_as_percent_of_the_mean_size": 3.1, "mean_absolute_difference_in_changes_between_members_as_percent_of_their_mean_size": 2.7}, "PBEsol against r²SCAN+rVV10": {"on_each_member's_sign": {"agree": 3, "disagree": 0}, "on_each_pair's_order": {"agree": 3, "disagree": 0}, "mean_difference": 1.5, "mean_absolute_difference_as_percent_of_the_mean_size": 5.6, "mean_absolute_difference_in_changes_between_members_as_percent_of_their_mean_size": 8.1}, "LDA against r²SCAN+rVV10": {"on_each_member's_sign": {"agree": 3, "disagree": 0}, "on_each_pair's_order": {"agree": 3, "disagree": 0}, "mean_difference": -0.167, "mean_absolute_difference_as_percent_of_the_mean_size": 1.4, "mean_absolute_difference_in_changes_between_members_as_percent_of_their_mean_size": 21.6}, "HSE06 against r²SCAN+rVV10": {"on_each_member's_sign": {"agree": 3, "disagree": 0}, "on_each_pair's_order": {"agree": 3, "disagree": 0}, "mean_difference": -0.333, "mean_absolute_difference_as_percent_of_the_mean_size": 1.2, "mean_absolute_difference_in_changes_between_members_as_percent_of_their_mean_size": 8.1}}}, {"quantity": "the polar phase's e33, in C/m²", "methods_and_checks": ["DFT, for one domain at 0 K, from structures that the learned potential PET-MAD proposed. Each functional has its own relaxations. Signs are for an axis along the polarisation, as counted from the fluorite structure. This quantity wasn't checked against measurements in HfO2 or ZrO2."], "members": [{"member": "n = 0 (Zr32O64)", "r²SCAN+rVV10": -1.66, "r²SCAN": -1.48, "PBEsol": -1.56, "LDA": -1.78, "HSE06": -1.41}, {"member": "n = 2 (Zr30Ce2O64)", "r²SCAN+rVV10": -1.85, "r²SCAN": -1.62, "PBEsol": -1.72, "LDA": -2.0, "HSE06": -1.5}, {"member": "n = 4 (Zr28Ce4O64)", "r²SCAN+rVV10": -1.87, "r²SCAN": -1.58, "PBEsol": -1.68, "LDA": -1.93, "HSE06": -1.42}], "agreement": {"margin": 0.015, "all methods": {"on_each_member's_sign": {"agree": 3, "disagree": 0}, "on_each_pair's_order": {"agree": 1, "disagree": 1, "too_close_to_tell": 1}}, "r²SCAN against r²SCAN+rVV10": {"on_each_member's_sign": {"agree": 3, "disagree": 0}, "on_each_pair's_order": {"agree": 2, "disagree": 1}, "mean_difference": 0.233, "mean_absolute_difference_as_percent_of_the_mean_size": 13.0, "mean_absolute_difference_in_changes_between_members_as_percent_of_their_mean_size": 52.4}, "PBEsol against r²SCAN+rVV10": {"on_each_member's_sign": {"agree": 3, "disagree": 0}, "on_each_pair's_order": {"agree": 2, "disagree": 1}, "mean_difference": 0.14, "mean_absolute_difference_as_percent_of_the_mean_size": 7.8, "mean_absolute_difference_in_changes_between_members_as_percent_of_their_mean_size": 42.9}, "LDA against r²SCAN+rVV10": {"on_each_member's_sign": {"agree": 3, "disagree": 0}, "on_each_pair's_order": {"agree": 2, "disagree": 1}, "mean_difference": -0.11, "mean_absolute_difference_as_percent_of_the_mean_size": 6.1, "mean_absolute_difference_in_changes_between_members_as_percent_of_their_mean_size": 42.9}, "HSE06 against r²SCAN+rVV10": {"on_each_member's_sign": {"agree": 3, "disagree": 0}, "on_each_pair's_order": {"agree": 1, "disagree": 1, "too_close_to_tell": 1}, "mean_difference": 0.35, "mean_absolute_difference_as_percent_of_the_mean_size": 19.5, "mean_absolute_difference_in_changes_between_members_as_percent_of_their_mean_size": 95.2}}}, {"quantity": "the polar phase's d33 with its plane clamped, in pm/V", "methods_and_checks": ["DFT, for one domain at 0 K, from structures that the learned potential PET-MAD proposed. Each functional has its own relaxations. Signs are for an axis along the polarisation, as counted from the fluorite structure. This quantity wasn't checked against measurements in HfO2 or ZrO2."], "members": [{"member": "n = 0 (Zr32O64)", "r²SCAN+rVV10": -4.43, "r²SCAN": -3.9, "PBEsol": -4.29, "LDA": -4.76, "HSE06": -3.56}, {"member": "n = 2 (Zr30Ce2O64)", "r²SCAN+rVV10": -5.07, "r²SCAN": -4.33, "PBEsol": -4.81, "LDA": -5.45, "HSE06": -3.82}, {"member": "n = 4 (Zr28Ce4O64)", "r²SCAN+rVV10": -5.05, "r²SCAN": -4.2, "PBEsol": -4.62, "LDA": -5.07, "HSE06": -3.58}], "agreement": {"margin": 0.05, "all methods": {"on_each_member's_sign": {"agree": 3, "disagree": 0}, "on_each_pair's_order": {"agree": 1, "disagree": 0, "too_close_to_tell": 2}}, "r²SCAN against r²SCAN+rVV10": {"on_each_member's_sign": {"agree": 3, "disagree": 0}, "on_each_pair's_order": {"agree": 2, "disagree": 0, "too_close_to_tell": 1}, "mean_difference": 0.707, "mean_absolute_difference_as_percent_of_the_mean_size": 14.6, "mean_absolute_difference_in_changes_between_members_as_percent_of_their_mean_size": 50.0}, "PBEsol against r²SCAN+rVV10": {"on_each_member's_sign": {"agree": 3, "disagree": 0}, "on_each_pair's_order": {"agree": 2, "disagree": 0, "too_close_to_tell": 1}, "mean_difference": 0.277, "mean_absolute_difference_as_percent_of_the_mean_size": 5.7, "mean_absolute_difference_in_changes_between_members_as_percent_of_their_mean_size": 45.3}, "LDA against r²SCAN+rVV10": {"on_each_member's_sign": {"agree": 3, "disagree": 0}, "on_each_pair's_order": {"agree": 2, "disagree": 0, "too_close_to_tell": 1}, "mean_difference": -0.243, "mean_absolute_difference_as_percent_of_the_mean_size": 5.0, "mean_absolute_difference_in_changes_between_members_as_percent_of_their_mean_size": 56.2}, "HSE06 against r²SCAN+rVV10": {"on_each_member's_sign": {"agree": 3, "disagree": 0}, "on_each_pair's_order": {"agree": 1, "disagree": 0, "too_close_to_tell": 2}, "mean_difference": 1.2, "mean_absolute_difference_as_percent_of_the_mean_size": 24.7, "mean_absolute_difference_in_changes_between_members_as_percent_of_their_mean_size": 93.7}}}, {"quantity": "the tetragonal phase's mean static permittivity", "methods_and_checks": ["DFT, for one domain at 0 K, from structures that the learned potential PET-MAD proposed. Each functional has its own relaxations. Against measurements, the static permittivity of stress-free cells in r²SCAN+rVV10 had errors of −31 to +145% (8 values) in HfO2 and its alloys and −11 to +27% (6 values) in ZrO2 and its alloys."], "members": [{"member": "n = 0 (Zr32O64)", "r²SCAN+rVV10": 48.7, "r²SCAN": 56.8, "PBEsol": 51.5, "LDA": 40.2, "HSE06": 52.3}, {"member": "n = 2 (Zr30Ce2O64)", "r²SCAN+rVV10": 47.7, "r²SCAN": 55.9, "PBEsol": 50.0, "LDA": 39.3, "HSE06": 52.0}, {"member": "n = 4 (Zr28Ce4O64)", "r²SCAN+rVV10": 46.7, "r²SCAN": 54.8, "PBEsol": 48.5, "LDA": 38.5, "HSE06": 51.8}], "agreement": {"margin": 0.4, "all methods": {"on_each_member's_sign": {"agree": 3, "disagree": 0}, "on_each_pair's_order": {"agree": 1, "disagree": 0, "too_close_to_tell": 2}}, "r²SCAN against r²SCAN+rVV10": {"on_each_member's_sign": {"agree": 3, "disagree": 0}, "on_each_pair's_order": {"agree": 3, "disagree": 0}, "mean_difference": 8.13, "mean_absolute_difference_as_percent_of_the_mean_size": 17.1, "mean_absolute_difference_in_changes_between_members_as_percent_of_their_mean_size": 5.0}, "PBEsol against r²SCAN+rVV10": {"on_each_member's_sign": {"agree": 3, "disagree": 0}, "on_each_pair's_order": {"agree": 3, "disagree": 0}, "mean_difference": 2.3, "mean_absolute_difference_as_percent_of_the_mean_size": 4.8, "mean_absolute_difference_in_changes_between_members_as_percent_of_their_mean_size": 50.0}, "LDA against r²SCAN+rVV10": {"on_each_member's_sign": {"agree": 3, "disagree": 0}, "on_each_pair's_order": {"agree": 3, "disagree": 0}, "mean_difference": -8.37, "mean_absolute_difference_as_percent_of_the_mean_size": 17.5, "mean_absolute_difference_in_changes_between_members_as_percent_of_their_mean_size": 15.0}, "HSE06 against r²SCAN+rVV10": {"on_each_member's_sign": {"agree": 3, "disagree": 0}, "on_each_pair's_order": {"agree": 1, "disagree": 0, "too_close_to_tell": 2}, "mean_difference": 4.33, "mean_absolute_difference_as_percent_of_the_mean_size": 9.1, "mean_absolute_difference_in_changes_between_members_as_percent_of_their_mean_size": 75.0}}}, {"quantity": "the monoclinic phase's mean static permittivity", "methods_and_checks": ["DFT, for one domain at 0 K, from structures that the learned potential PET-MAD proposed. Each functional has its own relaxations. Against measurements, the static permittivity of stress-free cells in r²SCAN+rVV10 had errors of −31 to +145% (8 values) in HfO2 and its alloys and −11 to +27% (6 values) in ZrO2 and its alloys."], "members": [{"member": "n = 0 (Zr32O64)", "r²SCAN+rVV10": 19.8, "r²SCAN": 20.1, "PBEsol": 20.6, "LDA": 19.5, "HSE06": 19.2}, {"member": "n = 2 (Zr30Ce2O64)", "r²SCAN+rVV10": 20.7, "r²SCAN": 20.9, "PBEsol": 21.5, "LDA": 20.3, "HSE06": 20.0}, {"member": "n = 4 (Zr28Ce4O64)", "r²SCAN+rVV10": 21.6, "r²SCAN": 21.9, "PBEsol": 22.3, "LDA": 21.1, "HSE06": 20.9}], "agreement": {"margin": 0.2, "all methods": {"on_each_member's_sign": {"agree": 3, "disagree": 0}, "on_each_pair's_order": {"agree": 3, "disagree": 0}}, "r²SCAN against r²SCAN+rVV10": {"on_each_member's_sign": {"agree": 3, "disagree": 0}, "on_each_pair's_order": {"agree": 3, "disagree": 0}, "mean_difference": 0.267, "mean_absolute_difference_as_percent_of_the_mean_size": 1.3, "mean_absolute_difference_in_changes_between_members_as_percent_of_their_mean_size": 5.6}, "PBEsol against r²SCAN+rVV10": {"on_each_member's_sign": {"agree": 3, "disagree": 0}, "on_each_pair's_order": {"agree": 3, "disagree": 0}, "mean_difference": 0.767, "mean_absolute_difference_as_percent_of_the_mean_size": 3.7, "mean_absolute_difference_in_changes_between_members_as_percent_of_their_mean_size": 5.6}, "LDA against r²SCAN+rVV10": {"on_each_member's_sign": {"agree": 3, "disagree": 0}, "on_each_pair's_order": {"agree": 3, "disagree": 0}, "mean_difference": -0.4, "mean_absolute_difference_as_percent_of_the_mean_size": 1.9, "mean_absolute_difference_in_changes_between_members_as_percent_of_their_mean_size": 11.1}, "HSE06 against r²SCAN+rVV10": {"on_each_member's_sign": {"agree": 3, "disagree": 0}, "on_each_pair's_order": {"agree": 3, "disagree": 0}, "mean_difference": -0.667, "mean_absolute_difference_as_percent_of_the_mean_size": 3.2, "mean_absolute_difference_in_changes_between_members_as_percent_of_their_mean_size": 5.6}}}]}